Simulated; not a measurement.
{"formula": "YWN3", "space_group": "P2_1/m", "property": "point defect", "of": {"defect": "Pm on Y's site"}, "method": {"name": "r²SCAN supercell at one k-point, searched from several starting structures in PBEsol, corrected for its size, and set against HSE06's band edges, with the 4f electrons of Pm held in the core, as many as Pm³⁺ has", "program": "VASP 6.6.1, with our DFT code for the band edges and the permittivity, and pydefect 0.10.1 for the correction", "known_error": "This sort of defect wasn't checked systematically, but donors' levels deeper than 0.1 eV were 0.4 eV from measured ones on average, and anion vacancies' 0.6 eV; any level at which the 4f shell of Pm gains or loses an electron is missing, and so is any charge that needs one; formation energies were 0.5 eV off for Schottky and Frenkel pairs, nearly all in halides, and a like calculation of neutral oxygen vacancies was 0.8 eV off."}, "notes": ["Charges from +4 to −2 were calculated, in a supercell of 80 atoms whose images lie 10.9 Å apart. There, at one mean-value k-point, away from Γ, VASP relaxed 24 defect structures with PBEsol, and then, with r²SCAN, the best at each charge that the defect held. A relaxation stops, often at its first step in the second functional, once it is predicted to gain under 4 meV more in the first or 8 meV in the second, and that gain is counted. One that runs out of steps may have up to 50 meV left. The size correction (after Kumagai and Oba) uses a static permittivity of 13 to 24 by axis.", "An electron that might trap itself beside it wasn't sought. This Pm has no valence electron left to give once the defect's charge is 0, so at +4 the further holes are on the host's atoms. Only the nearest neighbours are listed, so longer bonds may be left out.", "The remaining notes are on the crystal's structure and ground state.", "The gap in r²SCAN is typically 20 to 30% too narrow, by our tests."], "caution": "Some of these results are doubtful; see the notes after them.", "values": {"stable_charges": null, "transition_levels": null, "formation_energy_with_fermi_level_at_valence_band_top_eV": null, "formation_energy_with_fermi_level_in_mid_gap_eV": null}, "structure": {"cell": {"a": 5.714, "b": 3.633, "c": 7.924, "beta": 108.28}, "sites": [["Y", "2e", 0.2015, 0.25, 0.3998], ["W", "2e", 0.3847, 0.25, 0.8197], ["N", "2e", 0.0728, 0.25, 0.6539], ["N", "2e", 0.5612, 0.25, 0.6637], ["N", "2e", 0.6324, 0.25, 0.0904]], "relaxed_in": "r²SCAN", "starting_structure": "a calculated one from the Materials Project"}, "ground_state": {"method": "r²SCAN", "program": "our DFT code", "energy_above_hull_meV_per_atom": 36, "magnetic_order": "none"}, "notes_on_the_results": {"notes": ["The band edges are HSE06's, by our DFT code, 2.4 eV apart. Aligned by the mean electrostatic potential, HSE06's valence-band top lies 0.42 eV below r²SCAN's, and its conduction-band bottom 0.27 eV above r²SCAN's, whose gap is 1.70 eV with the supercell's settings. These values leave out spin–orbit coupling, which hardly changes the ground state's gap. Unless it is said below, a deep level stays put while those edges move, so its depth changes by that edge's shift.", "The defect's levels aren't settled, since at a charge of +4 the whole cell rearranged. Started from the same rearrangement, the perfect supercell gains nothing that matters in PBEsol, so the rearrangement is the defect's own, and reaches too far for this cell.", "The study goes on without counting those runs of the defect, so none of the numbers below is settled. As the Fermi level rises through the gap, the defect's charge goes from +4 to +1, then 0. (+4/+1) lies 0.21 eV above the valence-band top and 2.18 eV below the conduction-band bottom. It takes more than one electron at once (negative U), and there the charge +3 lies 0.53 eV higher and +2 lies 1.22 eV higher. (+1/0) lies 0.21 eV above the valence-band top and 2.17 eV below the conduction-band bottom: its hole traps itself on a single N (one with 3 W neighbours). That comes from the closed shell's own orbital, counted from the band edge, which avoids the self-interaction that spreads such a carrier. This level moves with that edge, so HSE06's shift is no part of its depth. In our tests a carrier that spreads this far over its neighbours came out 0.2 to 0.3 eV too deep in a cell of the usual size. This study doesn't try the perfect crystal, which may trap a hole as deeply by itself.", "At a charge of 0, it has 6 N at 2.40 to 2.51 Å, where Y had 6 N at 2.35 to 2.43 Å. At a charge of +4, it has 7 N at 2.40 to 2.86 Å, where Y had 6 N at 2.35 to 2.43 Å, and lies 0.7 Å off the site, and 2 N atoms have moved 0.8 to 1.0 Å off their sites, and two N have formed a bond of 1.26 Å. At a charge of +1 the defect has the trapped hole. 31% of its orbital is on one N, with 19% in all on two more N nearby. The first N's 3 bonds to W, of 1.96 to 2.17 Å, lengthen by between 0.03 and 0.20 Å.", "Formation energy, not settled: 0.12 eV with the Fermi level in mid-gap (−0.73 eV at the valence-band top and 0.12 eV at the conduction-band bottom), with chemical potentials, counted from the elements at 0 K, of −2.80 eV for Pm and −2.91 eV for Y, in equilibrium with elemental W, solid YN from the Materials Project and solid PmWN₃ (structure by analogy). By these energies the crystal can't form from N₂ at 1000 K and 1 bar (−1.03 eV for N), so the growth that needs the least of that gas is taken, whether or not it is the best. Where the energy is below zero, the defect would form until it had moved the Fermi level.", "At a charge of +1 the defect can capture an electron from the conduction-band bottom, which frees 2.17 eV. Its luminescence isn't settled, since its levels aren't, so these numbers are only for information. The atoms then move, by 2.6 amu^½ Å in mass-weighted distance, and give 0.50 eV to phonons, so the emission peaks at 1.68 eV. Of that relaxation, 0.17 eV is the correction for the cell's size, mostly for the ions' polarisation beyond it. The motion and its forces are only those within the cell. By the forces that set off that motion, the phonons' mean energy is 62 meV, and so the Huang–Rhys factor is 8.0. That makes the band 0.41 eV wide at half its height in the cold, and 0.45 eV at 300 K. The two states' parabolas cross 1.4 eV up, which is the classical barrier to capture without light. Any error in HSE06's gap passes into these energies.", "At a charge of +4 at least one starting structure didn't settle, or rearranged the whole cell, and is left out. The 4f electrons of Pm are held in the core, so any band edge, level or trapping that they would bring is left out. That near the valence-band top, and at so high a charge, (+4/+1) may not lie in the gap at all, given the error of the correction for the cell's size.", "These further numbers aren't settled. Another state at a charge of +4 isn't counted, since the whole cell rearranged. If it is counted, then by r²SCAN's own states, at +4, +3, +2, +1 and 0, without the trapped one, (+4/0) lies 0.46 eV above the valence-band top.", "The remaining notes are on the crystal's structure and ground state.", "The crystal lies 36 meV per atom above another structure of this formula, one from our own calculations in space group Pnma."]}, "run_times": {"this_property": ["Our DFT code, r²SCAN single point (10 atoms, 60 k-points): 7 s on 4 vCPUs (AMD EPYC).", "Our DFT code, HSE06 single point with band energies (10 atoms, 60 k-points, bands at 1 k-point): 62 s on 16 vCPUs (AMD EPYC).", "Our DFT code, r²SCAN single point with band energies (10 atoms, 120 k-points, bands at 4 k-points): 9 s on 4 vCPUs (AMD EPYC).", "Our DFT code, r²SCAN DFPT Γ-point phonons, permittivity and Born charges with their ground state (10 atoms, 96 k-points, further k-points of its own for the field's response): 36 s on 16 vCPUs (AMD EPYC).", "pydefect, finite-size charge corrections, 31 runs: 2 to 6 s each on 4 vCPUs, summing to 92 s.", "Its runs, timed or not, include those on the perfect crystal, and any on an element, but not those behind its hull of competing phases."]}}